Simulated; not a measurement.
{"formula": "Rb2CdFeCl6", "space_group": "C2/m", "property": "electric field gradients and quadrupole couplings", "method": {"name": "r²SCAN+U+rVV10 (U = 2.5 eV on Fe)", "program": "dft", "known_error": "In our tests on 74 crystals, none a known magnet or with a U, 83 quadrupole couplings lay typically 10% from the measured ones, but small ones can be far off, and in four salts with nearly degenerate d orbitals Fe's Mössbauer splittings were mostly 1.6 to 3 times too large."}, "notes": ["The gradients are for atoms at rest. Vzz is the tensor's principal value of largest size. A coupling is the size of eQVzz/h, for the isotope's tabulated quadrupole moment Q (Stone, IAEA, INDC(NDS)-0833, 2021). A site's number counts its element's sites in the structure's order.", "The gradients are those of the magnetic state, whose order, uneven filling of the orbitals or slight distortion can give a site a gradient or an asymmetry that the structure's symmetry forbids. Where it makes a site's atoms differ, the largest is given. An NQR line leaves out the hyperfine field of that order, which would split it.", "The remaining notes are on the crystal's structure and ground state.", "In our tests on five chlorides and bromides, the gap in r²SCAN with a U was up to 1.5 eV too narrow.", "r²SCAN+U+rVV10 can choose the wrong magnetic order, or give one to a crystal that really has none.", "With a U, an order of the d orbitals can distort a crystal far more than it really does."], "caution": "Some of these results are doubtful; see the notes after them.", "values": {"sites": {"Rb1": {"Vzz_1e21_V_per_m2": -2.29, "asymmetry": 0.74, "isotope": "87Rb", "quadrupole_coupling_size_MHz": 7.38, "highest_NQR_line_MHz": 4.01}, "Rb2": {"Vzz_1e21_V_per_m2": 1.05, "asymmetry": 0.52, "isotope": "87Rb", "quadrupole_coupling_size_MHz": 3.39, "highest_NQR_line_MHz": 1.77}, "Cd": {"Vzz_1e21_V_per_m2": 1.57, "asymmetry": 0.9}, "Fe1": {"Vzz_1e21_V_per_m2": 21.0, "asymmetry": 0.06}, "Fe2": {"Vzz_1e21_V_per_m2": 19.3, "asymmetry": 0.41}, "Cl1": {"Vzz_1e21_V_per_m2": 10.6, "asymmetry": 0.16, "Vzz_axis": "towards a neighbouring Cd", "isotope": "35Cl", "quadrupole_coupling_size_MHz": 20.9, "highest_NQR_line_MHz": 10.5}, "Cl2": {"Vzz_1e21_V_per_m2": -5.72, "asymmetry": 0.26, "Vzz_axis": "along b", "isotope": "35Cl", "quadrupole_coupling_size_MHz": 11.3, "highest_NQR_line_MHz": 5.71}, "Cl3": {"Vzz_1e21_V_per_m2": 11.7, "asymmetry": 0.05, "Vzz_axis": "along its bonds to Cd and Fe", "isotope": "35Cl", "quadrupole_coupling_size_MHz": 23.1, "highest_NQR_line_MHz": 11.5}, "Cl4": {"Vzz_1e21_V_per_m2": -5.94, "asymmetry": 0.17, "Vzz_axis": "at 88° to its shortest bond (to Fe)", "isotope": "35Cl", "quadrupole_coupling_size_MHz": 11.7, "highest_NQR_line_MHz": 5.89}}}, "structure": {"cell": {"a": 12.294, "b": 7.068, "c": 12.707, "beta": 108.17}, "sites": [["Rb", "4i", 0.1276, 0, 0.3935], ["Rb", "4i", 0.3016, 0, 0.8615], ["Cd", "4i", 0.4003, 0, 0.2337], ["Fe", "2a", 0, 0, 0], ["Fe", "2d", 0, 0.5, 0.5], ["Cl", "4i", 0.1791, 0, 0.1567], ["Cl", "4i", 0.3871, 0, 0.6366], ["Cl", "8j", 0.0797, 0.2448, 0.9044], ["Cl", "8j", 0.1228, 0.253, 0.6167]], "relaxed_in": "r²SCAN+U+rVV10 (U = 2.5 eV on Fe)", "starting_structure": "a calculated one from the Open Quantum Materials Database"}, "ground_state": {"method": "r²SCAN+U+rVV10", "program": "dft", "energy_above_hull_meV_per_atom": 14, "magnetic_order": "antiferromagnetic"}, "notes_on_the_results": {"notes": ["By Löwdin's projections, Cl1's p orbital along the axis of Vzz holds 1.81 electrons, and the two across it 1.95 each on average; Cl3's p orbital along the axis of Vzz holds 1.80 electrons, and the two across it 1.95 each on average; Cl4's p orbital along the axis of Vzz holds 1.95 electrons, and the two across it 1.87 each on average. These counts move charge from anions to cations, so they compare only between sites with like neighbours, and to about 0.03 electron. In our tests an imbalance of under 0.2 electron followed the gradient poorly.", "Where the asymmetry is near 1, Vzz's sign and axis say little.", "The remaining notes are on the crystal's structure and ground state.", "The crystal's relaxation began in space group R-3m with 20 atoms in the primitive cell, and didn't keep that symmetry.", "The electrons with a U may settle in several states, and this is the lowest that a search found in this cell."]}, "run_times": {"this_property": ["r²SCAN+U+rVV10 single point with electric field gradients (40 atoms, 54 k-points, spin-polarised): 2.2 min on 16 vCPUs (Intel Xeon).", "r²SCAN+U+rVV10 single point (40 atoms, 54 k-points, spin-polarised): 3.6 min on 16 vCPUs (Intel Xeon).", "Together these used 94 vCPU-minutes."]}}